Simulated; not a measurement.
{"formula": "RbAg2CuTe2", "space_group": "C2/m", "property": "relaxed structure and formation energy", "method": {"name": "r²SCAN+rVV10", "program": "dft"}, "notes": ["A learned potential took the relaxation's first steps, and DFT finished it. No distortion of lower symmetry was looked for, except any that an order of spins or orbitals brings, so the crystal may be unstable against one.", "The values with spin–orbit coupling rest on a further run, with no atom moved. All the others leave it out.", "The hull is built from a list of measured and predicted phases of these elements, in the same method. Most of those were relaxed by a learned potential and then loosely by DFT, which in a few left the potential's cell as it was.", "In our tests the cohesive energies of 22 transition metals missed by 0.4 eV per atom on average, and a compound carries its elements' errors in proportion.", "A label such as Ag1 counts that element's sites, in the structure's order.", "The formation energy is relative to bcc Rb, fcc Ag, fcc Cu and trigonal Te.", "Our list of phases has no other structure of this formula, so none was compared.", "r²SCAN+rVV10 puts Cu's and Ag's filled d levels too high, so such a compound's gap is typically 0.6 to 1.1 eV too narrow, and can close."], "caution": "Some of these results are doubtful; see the notes after them.", "values": {"formation_energy_eV_per_atom": -0.422, "energy_above_hull_meV_per_atom": 18, "cohesive_energy_eV_per_atom": 3.14, "band_gap_eV": 0.68, "gap_is_direct": false, "least_direct_gap_eV": 0.7, "density_g_per_cm3": 6.37, "volume_Å3_per_atom": 26.92, "magnetic_order": "none", "formation_energy_with_spin_orbit_eV_per_atom": -0.417, "band_gap_with_spin_orbit_eV": 0.63, "least_direct_gap_with_spin_orbit_eV": 0.63, "dimensions_of_bonding": 3, "is_polar": false, "nearest_neighbours_Å": {"Cu–Te": 2.62, "Ag–Te": 2.76, "Rb–Te": 3.67}, "neighbours": {"Rb": "7 Te at 3.67 to 3.79 Å and 1 Cu at 3.75 Å", "Ag1": "4 Te (1 at 2.82, 1 at 2.88 and 2 at 3.09 Å), 3 Ag (2 at 2.83 and 1 at 2.88 Å) and 2 Cu at 2.86 Å [AgTe₄ tetrahedron, angles 90 to 123°]", "Ag2": "4 Te (1 at 2.76, 2 at 2.93 and 1 at 3.06 Å), 2 Cu at 2.83 Å and 2 Ag at 2.85 and 2.88 Å [AgTe₄ tetrahedron, uneven bonds, angles 96 to 122°]", "Cu": "3 Te (1 at 2.62 and 2 at 2.63 Å) and 4 Ag (2 at 2.83 and 2 at 2.86 Å)", "Te1": "1 Cu at 2.62 Å, 5 Ag (1 at 2.82, 2 at 2.93 and 2 at 3.09 Å) and 3 Rb (2 at 3.68 and 1 at 3.70 Å)", "Te2": "2 Cu at 2.63 Å, 3 Ag (1 at 2.76, 1 at 2.88 and 1 at 3.06 Å) and 4 Rb (2 at 3.67 and 2 at 3.79 Å)"}, "shortest_distances_of_other_pairs_Å": {"Cu–Cu": 3.98}, "lowest_mixture_of_other_formulas": [{"formula": "RbAg3Te2", "space_group": "C2/m", "share_of_atoms": 0.667, "formation_energy_eV_per_atom": -0.451, "structure_is_from": "the Materials Project"}, {"formula": "RbCu2Te2", "space_group": "I4/mmm", "share_of_atoms": 0.278, "formation_energy_eV_per_atom": -0.502, "structure_is_from": "OQMD"}, {"formula": "Cu", "share_of_atoms": 0.056}], "energy_above_that_mixture_meV_per_atom": 18}, "structure": {"cell": {"a": 18.035, "b": 4.354, "c": 8.986, "beta": 113.71}, "sites": [["Rb", "4i", 0.1312, 0, 0.041], ["Ag", "4i", 0.3047, 0, 0.5413], ["Ag", "4i", 0.4173, 0, 0.3874], ["Cu", "4i", 0.0857, 0, 0.4134], ["Te", "4i", 0.2011, 0, 0.7064], ["Te", "4i", 0.4737, 0, 0.7576]], "relaxed_in": "r²SCAN+rVV10", "before_relaxation": {"source": "a calculated one, made by putting other elements into a structure from the Materials Project or the Crystallography Open Database and relaxing it with the learned potential PET-OMat", "space_group": "C2/m", "cell": {"a": 18.296, "b": 4.446, "c": 9.266, "beta": 114.23}, "sites": [["Rb", "4i", 0.1312, 0, 0.044], ["Ag", "4i", 0.3058, 0, 0.5454], ["Ag", "4i", 0.4158, 0, 0.3879], ["Cu", "4i", 0.0843, 0, 0.4111], ["Te", "4i", 0.1999, 0, 0.6986], ["Te", "4i", 0.4757, 0, 0.7549]]}}, "notes_on_the_results": {"notes": ["With a gap as narrow as this crystal's, r²SCAN+rVV10 can put the wrong valley lowest, as it does in Ge.", "Through its 4 Te, Ag1 shares a face with 1 Ag, edges with 2 Ag and 2 Cu, and corners with 7 Ag (Ag–Te–Ag 90 to 121°) and 1 Cu. Through its 4 Te, Ag2 shares a face with 1 Ag, edges with 1 Ag and 2 Cu, and corners with 7 Ag (Ag–Te–Ag 96 to 121°) and 2 Cu. Through its 3 Te, Cu shares edges with 4 Ag, and corners with 3 Ag and 2 Cu (Cu–Te–Cu 112°). That count leaves out Rb.", "No moments survive from a start with parallel spins.", "The band gap is indirect, from a point near k = (0.26, 0, −0.26) to Γ. At their nearest, the two edges' k-points lie 0.18 Å⁻¹ apart. The least direct gap lies at Γ. Here k is in the reciprocal axes of the conventional cell."], "on_the_method": {"known_error": "On compounds with a large volume per atom in our tests, it missed measured formation enthalpies by 0.06 eV per atom and volumes by 1.7% on average. Its competing phases and elements may have used any of our builds. Put on one zero, their energies agreed within 0.13 meV per atom in nine of ten, but about one magnetic run in fifty ended in another state."}}, "run_times": {"relaxation_and_ground_state": ["The learned potential PET-MAD, first guess at the structure, which DFT may not use (12 atoms): 16 s on 4 vCPUs (Intel Xeon).", "r²SCAN+rVV10 single point, 2 runs (12 atoms): 21 s (48 k-points) and 34 s (36 k-points, spin-polarised) on 4 vCPUs (Intel Xeon).", "r²SCAN+rVV10 single point, 2 runs (12 atoms): 12 s (135 k-points) and 15 s (160 k-points) on 16 vCPUs (Intel Xeon).", "r²SCAN+rVV10 relaxation (12 atoms, 64 k-points, 6 steps): 15 s on 16 vCPUs (AMD EPYC).", "r²SCAN+rVV10 single point with band energies, 2 runs (12 atoms, 80 k-points): 18 s (bands at 16 k-points) and 24 s (bands at 112 k-points) on 16 vCPUs (Intel Xeon).", "r²SCAN+rVV10+SOC single point with band energies (12 atoms, 48 k-points, bands at 11 k-points): 18 s on 16 vCPUs (Intel Xeon).", "Together these used 32 vCPU-minutes."]}}